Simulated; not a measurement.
{"formula": "ZnNiPtO4", "space_group": "Imma", "property": "electronic permittivity and Born charges", "method": {"name": "HSE06 perturbation theory, with the ions held, on the structure from r²SCAN+U (U = 2.4 eV on Ni), in its magnetic order", "program": "dft", "known_error": "In our tests of HSE06 on 15 magnetic insulators, beside four in which it gave no value or didn't finish, the electronic permittivity was typically 6% from the measured one, and no crystal's mean error was much over 10%, except in two compounds of Eu, whose values were 20 and 51% too high."}, "notes": ["The indices and the reflectance, at normal incidence, hold well below the gap and above the vibrations, and the polarisability is by Clausius and Mossotti's relation. A single permittivity is a mean over directions, and the single index and the reflectance follow from the mean electronic permittivity. The principal indices are listed lowest first, and the birefringence is their spread.", "Tensors have x along a and y in the plane of a and b, and a Born tensor is that of the atom at its site's listed position, with a row for each direction of the field. An element's sites are numbered in the structure's order.", "The structure's stability wasn't tested in HSE06.", "The values leave out spin–orbit coupling.", "The remaining notes are on the crystal's structure and ground state.", "In our tests on oxides of divalent Mn or Ni, the gap in r²SCAN with a U was mostly too narrow, by up to 1.8 eV.", "r²SCAN+U can choose the wrong magnetic order, or give one to a crystal that really has none."], "caution": "Some of these results are doubtful; see the notes after them.", "values": {"electronic_permittivity": 4.96, "refractive_index": 2.23, "principal_refractive_indices": [2.071, 2.226, 2.376], "birefringence": 0.304, "reflectance_below_the_gap": 0.145, "electronic_polarisability_Å3_per_formula_unit": 10.4, "electronic_permittivity_tensor": [[4.29, 0, 0], [0, 5.64, 0], [0, 0, 4.96]], "born_charges_e": [{"site": "Zn", "mean": 2.38, "tensor": [[2.63, 0, 0], [0, 2.05, 0], [0, 0, 2.45]]}, {"site": "Ni", "mean": 2.04, "tensor": [[2.13, 0, 0.75], [0, 2.01, 0], [0.95, 0, 1.98]]}, {"site": "Pt", "mean": 2.97, "tensor": [[1.68, 0, 0], [0, 4.36, 0.27], [0, 0.24, 2.88]]}, {"site": "O1", "mean": -1.82, "tensor": [[-1.38, 0, 0], [0, -1.68, 0.06], [0, 0.07, -2.41]]}, {"site": "O2", "mean": -1.87, "tensor": [[-1.85, 0, 0.15], [0, -2.53, 0], [0.21, 0, -1.24]]}]}, "structure": {"cell": {"a": 5.863, "b": 6.121, "c": 8.557}, "sites": [["Zn", "4e", 0, 0.25, 0.6457], ["Ni", "4c", 0.25, 0.25, 0.25], ["Pt", "4a", 0, 0, 0], ["O", "8h", 0, 0.0196, 0.2359], ["O", "8i", 0.2276, 0.25, 0.0036]], "relaxed_in": "r²SCAN+U (U = 2.4 eV on Ni)", "starting_structure": "a calculated one from the Alexandria database"}, "ground_state": {"method": "r²SCAN+U", "program": "dft", "energy_above_hull_meV_per_atom": 0, "magnetic_order": "antiferromagnetic"}, "notes_on_the_results": {"notes": ["Where the gap without exact exchange is narrow or closed, as it is here, HSE06's electronic permittivity can be far off."]}, "run_times": {"this_property": ["HSE06 single point (28 atoms, 24 k-points, spin-polarised): 65 s on 16 vCPUs (AMD EPYC).", "HSE06 DFPT permittivity and Born charges with their ground state (28 atoms, 24 k-points, further k-points of its own for the field's response, spin-polarised): 12 min on 32 vCPUs (AMD EPYC).", "Together these used 6.5 vCPU-hours."]}}